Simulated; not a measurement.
{"formula": "AgGaTe2", "space_group": "I-42d", "property": "Pockels effect", "method": {"name": "r²SCAN perturbation theory for χ⁽²⁾, the Raman tensors and the Born charges, and r²SCAN+rVV10 finite displacements for the vibrations at Γ, in a clamped cell at 0 K and at low optical frequency", "program": "The DFT code, with our own scripts for combining those by Veithen, Gonze and Ghosez's formula", "known_error": "The error of these figures isn't known, since our tests against measurement counted no such run."}, "notes": ["The values leave out spin–orbit coupling.", "The remaining notes are on the crystal's structure and ground state.", "r²SCAN+rVV10 puts Cu's and Ag's filled d levels too high, so such a compound's gap is typically 0.6 to 1.1 eV too narrow, and can close.", "With spin–orbit coupling a gap in r²SCAN+rVV10 is usually too narrow, so it needn't be nearer the real one than the gap without."], "caution": "Some of these results are doubtful; see the notes after them.", "structure": {"cell": {"a": 6.327, "c": 12.05}, "sites": [["Ag", "4a", 0, 0, 0], ["Ga", "4b", 0, 0, 0.5], ["Te", "8d", 0.2684, 0.25, 0.125]], "relaxed_in": "r²SCAN+rVV10", "starting_structure": "a measured one from the Crystallography Open Database"}, "values": {"largest_r_pm_per_V": null, "largest_n3r_pm_per_V": null, "largest_n3r_over_the_permittivity_along_the_field_pm_per_V": null}, "ground_state": {"method": "r²SCAN+rVV10", "program": "dft", "energy_above_hull_meV_per_atom": 0, "magnetic_order": "none"}, "notes_on_the_results": {"notes": ["This run failed a check, so its figures are only in these notes, as calculated, and aren't given as values. The program's own bound on the numerical error of its third-order response, in r²SCAN, stayed over a quarter of the largest entry on the meshes that were tried. The response to a field didn't converge with the k-points. The DFT code puts the error of ε∞ at 0.69.", "The electrons' response keeps r²SCAN's own gap, which is about 0.8 eV on its k-mesh, though a mesh can miss the band edges. The cell is clamped, as above its acoustic resonances, so the part that a piezoelectric strain adds is left out.", "r in pm/V, with its electrons' and its ions' parts in brackets, and x, y and z along a, b and c: r₄₁ = −7.60 (−7.11, −0.49), r₆₃ = −7.18 (−7.19, +0.01), and symmetry gives the rest.", "The largest coefficient for any polarisation of the light and direction of the field is 8.62 pm/V, for light polarised at θ = 53° from z and φ = 45° from x, and a field at θ = 58° from z and φ = 45° from x. The clamped permittivity along that field is 12.0.", "Of that coefficient, taken as positive, the electrons give +8.23 pm/V and the ions +0.40. The ions' largest parts come from the vibrations at 139 cm⁻¹ (+0.31 pm/V, with its kinetic energy 58% on Te and 41% on Ag), 135 cm⁻¹ (+0.26 pm/V, with 62% on Te and 34% on Ag) and 116 cm⁻¹ (+0.21 pm/V, with 61% on Ag, 26% on Te and 12% on Ga).", "The electrons' refractive index n at low frequency is 3.145 for light polarised across c and 3.163 along it. A field E changes the refractive index n by −n³rE/2.", "The product n³r reaches 270 pm/V, for about the same light and field as r.", "The ratio of n³r to the clamped permittivity along the field reaches 22.4 pm/V, for about the same light and field as r.", "The k-points, the basis and the real-space grids leave an error of up to about 60% of the largest entry of χ⁽²⁾ or of the Raman tensors. That is the program's own bound, whose part from the k-points was 2 to 25 times the true error in our tests.", "The remaining notes are on the crystal's structure and ground state.", "Learned potentials relaxed some other structures of this formula and put them higher, and DFT didn't calculate them, so one may still be lower."]}, "run_times": {"this_property": ["r²SCAN DFPT Raman tensors and χ⁽²⁾ with their ground state, 3 runs (8 atoms): from 15 min (4×4×4 k-mesh, 6×6×6 k-mesh for the field's response in a reduced basis) to 2.6 h (7×7×7 k-mesh, 1,200-point k-mesh for the field's response in a reduced basis) on 16 vCPUs (AMD EPYC), summing to 4.2 h.", "r²SCAN+rVV10 finite-difference Γ-point phonons with their ground state (8 atoms, 147 k-points): 3.2 min on 16 vCPUs (AMD EPYC).", "r²SCAN DFPT permittivity and Born charges with their ground state (8 atoms, 147 k-points, 320-point k-mesh for the field's response in a reduced basis): 4.3 min on 16 vCPUs (Intel Xeon).", "r²SCAN DFPT permittivity and Born charges with their ground state (8 atoms, 800 k-points, 1,920-point k-mesh for the field's response in a reduced basis): 15 min on 32 vCPUs (Intel Xeon).", "Together these used 78 vCPU-hours."]}}